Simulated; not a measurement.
{"formula": "La2Ni9Sb", "space_group": "Cmmm", "property": "magnetic ground state among collinear orders", "method": {"name": "r²SCAN", "program": "dft", "known_error": "On metals of V to Ni other than oxides and halides in our tests, it told rightly whether a magnet has a net moment or is an antiferromagnet in 82 of 96, made strong magnets' net moments 14% too large on average, and gave moments to 13 of 22 that have no magnetic order. Its competing phases and elements may have used any of our builds. Put on one zero, their energies agreed within 0.13 meV per atom in nine of ten, but about one magnetic run in fifty ended in another state."}, "notes": ["The moments are spins alone, and a site's is that within a sphere whose radius is about 0.4 of its atom's shortest bond.", "A label such as Ni1 counts that element's sites, in the structure's order.", "The values with spin–orbit coupling rest on a further run, with no atom moved and the spins started along c. All the others leave it out.", "Moments that are too large can reverse the polarisation's sign, as they do in iron.", "In our tests r²SCAN made most magnetic metals' net moments too large, a few by over half. A weak moment can be several times too large, and even a large one may not be real."], "caution": "Some of these results are doubtful; see the notes after them.", "structure": {"cell": {"a": 5.05, "b": 8.715, "c": 8.091}, "sites": [["La", "4k", 0, 0, 0.2308], ["Ni", "2b", 0.5, 0, 0], ["Ni", "4e", 0.25, 0.25, 0], ["Ni", "4f", 0.25, 0.25, 0.5], ["Ni", "8n", 0, 0.3242, 0.2418], ["Sb", "2c", 0.5, 0, 0.5]], "relaxed_in": "r²SCAN", "starting_structure": "a calculated one, made by putting other elements into a structure from the Materials Project or the Crystallography Open Database and relaxing it with the learned potential PET-OMat"}, "values": {"magnetic_order": "ferromagnetic", "kind_of_order_is_decided_in_this_method": false, "net_moment_μB_per_formula_unit": 1.08, "magnetisation_T": 0.071, "site_moments_μB": {"La": -0.03, "Ni1": 0.26, "Ni2": 0.25, "Ni3": 0.1, "Ni4": 0.13}, "spin_polarisation_at_fermi_level_percent": -42, "with_spin_orbit": {"sizes_of_spin_moments_μB": {"Ni": {"from": 0.1, "to": 0.3}}, "net_spin_moment_μB_per_formula_unit": 1.13}, "without_it_on_the_same_k_points": {"sizes_of_spin_moments_μB": {"Ni": {"from": 0.1, "to": 0.3}}, "net_spin_moment_μB_per_formula_unit": 1.14}, "list_of_orders": [{"order": "parallel spins", "energy_meV_per_magnetic_atom": 0}, {"order": "spins opposed in none of the Ni2–Ni2 pairs at 4.36 Å and all of the Ni1–Ni1 pairs at 8.09 Å", "energy_meV_per_magnetic_atom": 4.4}, {"order": "spins opposed in all of the Ni2–Ni2 pairs at 4.36 Å (0.2 μB on only 2/3 of the Ni)", "energy_meV_per_magnetic_atom": 9.2}]}, "ground_state": {"method": "r²SCAN", "program": "dft", "energy_above_hull_meV_per_atom": 70}, "notes_on_the_results": {"notes": ["By their coarse meshes of k-points, the list's energies can be several meV off.", "The polarisation is averaged over about 0.1 eV, and is negative since it favours the minority spin.", "The magnetic order is undecided, since the lowest states are too close to rank with confidence. One of them has opposed spins and no net moment, and the values are for another. DFT often gives a metal weak moments that the real one lacks, so this one's may not be real.", "This is the lowest state found from 11 collinear starts. The list's distances and energies, per magnetic atom, are from rougher runs with fewer k-points, on the structure relaxed from parallel spins. With the full k-points, and relaxed only where that promised a gain, the best other state lies 2.3 meV per magnetic atom higher. The list leaves out the state without moments, which lies at +9.8. The atoms that count as magnetic here are 1/3 of the Ni."]}}